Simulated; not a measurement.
{"formula": "Y8As3PSe3", "space_group": "R-3m", "property": "orbital make-up of the electronic states", "method": {"name": "r²SCAN+rVV10, with Löwdin's projections of the states", "program": "our DFT code", "known_error": "In our tests on 61 crystals, our DFT code and VASP agreed within 0.05 eV on a centre and 1 point on a share nine times in ten, but another choice of orbitals often changes a share by 10 to 60% of itself, and typically moves a centre by 0.1 eV, or by 0.3 for an early metal's d and 0.7 for a metal's p."}, "notes": ["Our DFT code projects the states on free atoms' orbitals, made orthogonal by Löwdin's method, and our own script averages over energy, so counts and shares are approximate.", "A shell's centre is the mean energy of the middle 80% of its filled states, over all its element's atoms, and its marks are the means around their 10% and 90% points. Its count includes its share of the bonds, so a formally empty shell has one too.", "Energies are from the Fermi level, and states are counted down to −17 eV. A shell may have gaps between its marks, so its centre is a mean and needn't be a level. Weight in a distant band can pull a mark far out, and the centre too.", "Densities of states are of both spins, and are converged to about 5%, except beside narrow peaks and in dips. Those at the Fermi level are averaged over about 0.1 eV, so beside a steep edge they take in its tail.", "The rest of the states lies in shells that aren't named, such as most elements' outer s, or in no orbital, as between the atoms. Most metals' empty p shells aren't projected on, so their neighbours' counts and shares take in part of that weight.", "The d shell of Y is wide enough to take in part of the neighbours' states, so its weight in the filled states and at the Fermi level can be too high.", "These states are calculated without spin–orbit coupling, which would split Se 4p."], "values": {"filled_shells": {"Y 4d": {"electrons_per_atom": 2.1, "centre_eV": null, "lower_mark_eV": null, "upper_mark_eV": -0.4}, "As 4s": {"electrons_per_atom": 1.5, "centre_eV": -11.37, "lower_mark_eV": -11.6, "upper_mark_eV": -10.9}, "As 4p": {"electrons_per_atom": 3.9, "centre_eV": -3.23, "lower_mark_eV": -4.5, "upper_mark_eV": -2.5}, "P 3p": {"electrons_per_atom": 3.9, "centre_eV": -3.34, "lower_mark_eV": -4.5, "upper_mark_eV": -2.7}, "Se 4p": {"electrons_per_atom": 4.6, "centre_eV": -4.87, "lower_mark_eV": -5.7, "upper_mark_eV": -3.5}}, "states_at_the_fermi_level_per_eV_per_atom": 0.45, "mean_states_per_eV_per_atom_in_ranges_from_the_fermi_level": {"−1.5 to 0 eV": 0.27, "−0.3 to 0 eV": 0.36, "0 to 0.3 eV": 0.4, "0 to 1.5 eV": 0.51}, "shares_at_the_fermi_level_percent": {"Y 4d": 86, "As 4p": 4, "Se 4p": 4, "P 3p": 1, "the rest": 6}, "states_at_the_fermi_level_per_eV_per_atom_of_its_element": {"Y 4d": 0.73, "As 4s": 0.003, "As 4p": 0.093, "P 3p": 0.041, "Se 4p": 0.081}}, "structure": {"cell": {"a": 8.1, "c": 19.891}, "sites": [["Y", "6c", 0, 0, 0.2458], ["Y", "18h", 0.1603, 0.8397, 0.0829], ["As", "9d", 0.5, 0, 0.5], ["P", "3a", 0, 0, 0], ["Se", "9e", 0.5, 0, 0]], "relaxed_in": "r²SCAN+rVV10", "starting_structure": "a calculated one from the Alexandria database"}, "ground_state": {"method": "r²SCAN+rVV10", "program": "our DFT code", "energy_above_hull_meV_per_atom": 39, "magnetic_order": "none"}, "notes_on_the_results": {"notes": ["Part of Y 4d lies far down, among the s bands, which pull its lower mark down to −9.2 eV, and can pull its centre too, which comes out at −3.20 eV, so neither is given as a value.", "Within 1.5 eV of the Fermi level the density of states, per eV and atom and averaged over about 0.1 eV, is highest (0.81) at the upper end of that range. Unaveraged, it is under 0.002, as in a gap or a very light band, from about −1.92 to −1.32 eV."]}, "run_times": {"this_property": ["Our DFT code, r²SCAN+rVV10 single point with density of states (15 atoms, 6×6×6 k-mesh, 10×10×10 k-mesh for the density of states): 53 s on 16 vCPUs (AMD EPYC)."]}}